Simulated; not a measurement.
{"material": "amorphous SiO₂/largely crystalline HfO₂ with an oxide layer of B, at 10.9×10¹⁴ cations/cm²", "family": "thinner and thicker dipole layers between amorphous silica and largely crystalline hafnia", "design": {"dopant": "B", "codopant": null, "share": 50, "cations": 12}, "added_cations_1e14_per_cm2": {"B": 10.88}, "method": "Learned potentials made this structure. NEP89 quenched the two films, and PET-MAD relaxed them, and then, with every mass set to 25 u, melted the middle of the stack at 5000 K, held it at 3200 K for 4.5 ps, cooled it to 1400 K in 9 ps and then to 100 K, and relaxed it. r²SCAN at 500 eV (PAW, Γ point, dipole correction) then relaxed it for up to 12 steps, towards 0.12 eV/Å. Atoms tagged 0 stayed where the potentials put them, and those tagged 2 moved as one body. The undoped stacks' and crystalline oxides' values were calculated beforehand in the DFT code, with the same PAW files. A threshold shift is the vacuum step of a blank, which is the same stack with a layer of HfO₂, less this stack's. The blank's layer has as many cations as this one. What HSE06 adds to the blank is taken from a blank with eight. No cell was tested for whether bonds still join the silica to the hafnia.", "check_against_measurements": "At this dose the method failed its check. With La, Al and Y, mean shifts from the blank were 0.37 V off, where predicting no shift gives 0.29, though the three came out in the measured order. From the stack with no layer, which wasn't the check's zero, they were 0.20 V off. The measured values were interpolated or scaled from other doses, and the other elements and quantities are unchecked at this one. No measured shift was compared for B.", "limits": "There is no silicon channel, gate metal or fixed charge, and the layer was put at the interface by hand. The potentials have no explicit long-range electrostatics. PET-MAD's energies favour large dipoles more than r²SCAN's do, so it probably exaggerates differences between layers. The slab's free faces can set its gap. The melt's height is fixed by an assumed volume for each oxide, which the added thickness mostly repeats.", "note": "This is one small glass. Its step scatters from glass to glass by 0.6 to 1.2 V, depending on the layer, so only the mean of many is a prediction. A state's shares are as the DFT code divides it among the atoms, and another division would give other shares.", "zero_of_the_shifts": "The blank only adds HfO₂ to HfO₂, which should shift nothing, yet its vacuum step lies 0.41 ± 0.05 V from that of the stack with no layer, for an unknown cause. So the zero of these shifts is unsure by about that much, and those from the blank were mostly more negative than the measured ones. This layer's mean shift is negative from the blank and positive from the stack with no layer, so the calculation doesn't show which way it moves a threshold.", "threshold_shift_of_all_cells_V": {"mean": -0.184, "standard_error": 0.105, "cells": 127, "mean_from_the_stack_with_no_layer": 0.22}, "r2SCAN": {"vacuum_step_hafnia_less_silica_eV": -0.651, "slab_gap_eV": 4.558, "highest_filled_state_shares": {"O": 0.95, "Si": 0.0, "Hf": 0.05, "B": 0.0}, "lowest_empty_state_shares": {"O": 0.41, "Si": 0.0, "Hf": 0.59, "B": 0.0}, "threshold_shift_V": -0.818, "largest_force_left_eV_per_angstrom": 0.025, "dopants": {"B": {"effective_coordination_number": 2.88, "oxygen_bond_angstrom": 1.361, "share_of_its_oxygens_on_Si": 0.26, "share_of_its_oxygens_on_Hf": 0.44}}, "Si_O_Si_bridges": 44, "oxygens_on_one_Si": 8, "O_O_bonds": 0}, "structure_from_the_learned_potentials": {"cell_angstrom": [10.5, 10.5, 30.0], "elements": "O O Si O O O O O O O Si O O O Si Si O O Si Si O O Si Si O O Si O Si Si O Si Si Si Si Si O Si Si O Si O Si O O O O O Si O O O O O O Si O O O O O O O Si O O Si O O O O O O Hf Hf Hf O O O Hf O O O O O Hf O O O Hf Hf Hf O O O Hf O O O O O Hf O O O O O O O Hf O O O O Hf O Hf O O Hf Hf O O O Hf O O O O O Hf O Hf Hf Hf Hf O Hf O O O Hf O Hf B O B B O B O B O O O O B B O B O O B O B B O O B O O O O O", "tags": "101000101101001011110110100000111000111111111010111100001000001000010111221122212111221111121222212112122121221211111212211122222221111211122221111111111111111111111111111111", "positions_angstrom": [[8.348, 8.853, 10.169], [10.096, 2.97, 6.266], [0.226, 0.385, 11.193], [10.276, 7.886, 8.39], [8.275, 9.634, 7.746], [0.673, 5.413, 7.508], [6.81, 3.232, 10.677], [6.567, 9.819, 5.601], [1.066, 6.397, 9.979], [1.264, 0.975, 12.268], [7.968, 6.648, 6.615], [5.381, 7.406, 12.018], [10.433, 0.871, 7.811], [6.603, 4.826, 8.607], [6.852, 6.738, 12.293], [10.237, 1.318, 6.256], [4.277, 3.909, 13.432], [8.941, 3.672, 11.451], [5.711, 0.069, 12.595], [1.75, 5.061, 10.516], [8.426, 7.992, 5.76], [3.399, 2.828, 11.251], [3.867, 4.25, 11.919], [3.906, 7.888, 8.165], [2.617, 5.299, 11.862], [9.047, 0.356, 5.632], [1.273, 0.52, 8.642], [5.052, 3.951, 6.786], [8.095, 9.594, 6.133], [8.754, 8.41, 8.698], [4.929, 4.926, 10.899], [4.251, 8.422, 11.39], [3.057, 2.86, 9.673], [2.573, 0.771, 6.102], [4.541, 2.48, 7.237], [5.128, 10.182, 6.267], [2.957, 8.459, 12.42], [1.554, 0.841, 13.857], [8.303, 9.282, 11.722], [0.072, 7.008, 16.86], [6.378, 4.734, 10.206], [1.855, 9.748, 14.199], [4.351, 2.389, 14.049], [2.684, 4.413, 9.332], [0.722, 3.876, 10.809], [2.347, 10.496, 7.538], [5.234, 1.535, 12.979], [4.578, 6.407, 8.017], [9.895, 3.182, 10.237], [9.894, 1.568, 10.447], [7.261, 5.892, 10.954], [4.809, 9.946, 11.42], [7.896, 7.128, 8.184], [5.435, 1.147, 6.948], [3.135, 2.264, 6.441], [9.962, 4.317, 7.229], [7.26, 10.471, 12.102], [4.354, 2.448, 8.843], [2.32, 7.533, 7.927], [6.473, 6.124, 6.258], [8.878, 5.3, 6.505], [1.109, 0.936, 5.421], [3.981, 8.194, 9.794], [0.96, 6.769, 8.402], [9.624, 3.639, 8.675], [4.681, 8.892, 7.152], [5.628, 5.337, 7.409], [1.85, 1.897, 9.26], [3.78, 10.468, 5.342], [9.778, 9.871, 12.03], [2.854, 1.734, 14.196], [0.959, 10.101, 9.942], [5.777, 5.664, 22.647], [7.032, 2.162, 24.228], [5.197, 1.41, 17.139], [5.604, 2.143, 20.382], [8.5, 5.667, 22.833], [5.778, 2.163, 22.646], [5.74, 0.414, 24.603], [3.25, 7.866, 19.056], [5.738, 7.419, 24.603], [10.088, 0.433, 20.868], [9.558, 10.172, 15.9], [2.436, 8.198, 17.046], [0.485, 3.915, 24.595], [9.617, 7.415, 23.121], [5.786, 5.122, 16.802], [9.753, 7.437, 21.012], [9.852, 3.932, 21.003], [0.39, 9.057, 16.92], [8.337, 0.928, 19.382], [7.034, 9.161, 24.228], [1.221, 5.321, 18.27], [3.253, 2.166, 22.842], [5.781, 9.16, 22.645], [9.615, 3.915, 23.12], [0.486, 0.414, 24.595], [4.441, 7.528, 20.987], [8.502, 9.164, 22.834], [4.823, 0.386, 20.978], [6.588, 4.743, 19.011], [4.364, 7.418, 23.133], [9.767, 2.146, 18.868], [8.182, 7.413, 24.651], [2.927, 3.915, 24.655], [6.89, 7.162, 20.454], [5.739, 3.917, 24.603], [4.622, 2.811, 18.644], [8.18, 3.915, 24.647], [1.777, 9.164, 24.228], [1.986, 2.083, 18.796], [0.485, 7.415, 24.595], [4.96, 8.766, 18.763], [6.53, 8.147, 15.352], [5.462, 5.696, 20.432], [0.245, 1.349, 14.695], [0.485, 2.365, 20.368], [0.528, 5.659, 22.639], [7.646, 7.544, 17.514], [1.778, 5.663, 24.227], [7.034, 5.665, 24.228], [1.67, 7.228, 20.294], [7.75, 9.5, 19.959], [4.727, 3.899, 21.036], [9.616, 0.416, 23.122], [3.25, 9.167, 22.842], [2.926, 0.416, 24.657], [3.251, 5.666, 22.841], [0.525, 2.163, 22.64], [8.182, 0.414, 24.65], [4.366, 0.416, 23.134], [6.412, 0.934, 18.701], [8.482, 7.635, 19.428], [0.669, 9.076, 20.535], [5.802, 9.121, 20.478], [4.367, 3.917, 23.131], [7.919, 7.944, 12.544], [2.965, 4.016, 18.631], [1.84, 4.012, 20.414], [0.527, 9.16, 22.64], [8.498, 2.164, 22.834], [1.779, 2.164, 24.227], [2.925, 7.415, 24.656], [0.516, 5.554, 20.437], [9.664, 0.983, 15.483], [9.651, 6.023, 18.84], [7.401, 4.468, 13.924], [2.588, 8.651, 13.735], [3.387, 0.788, 17.336], [6.532, 4.393, 17.7], [2.337, 9.564, 19.714], [7.988, 3.103, 16.021], [3.452, 4.525, 16.759], [4.186, 6.768, 16.389], [1.137, 0.269, 17.483], [7.235, 3.447, 13.028], [5.961, 9.456, 15.149], [2.175, 1.019, 17.895], [7.534, 2.136, 20.599], [3.12, 7.55, 16.025], [7.021, 5.757, 13.597], [7.274, 3.265, 17.221], [4.447, 5.427, 16.638], [3.893, 5.811, 19.146], [0.165, 6.098, 17.845], [7.041, 7.819, 16.47], [5.941, 10.298, 16.153], [8.692, 1.927, 15.847], [7.659, 3.395, 11.74], [7.926, 4.166, 15.15], [2.892, 7.706, 14.682], [10.063, 8.947, 18.763], [5.104, 2.444, 15.451], [5.484, 9.612, 13.894]]}, "structure_after_r2SCAN": {"cell_angstrom": [10.5, 10.5, 30.0], "elements": "O O Si O O O O O O O Si O O O Si Si O O Si Si O O Si Si O O Si O Si Si O Si Si Si Si Si O Si Si O Si O Si O O O O O Si O O O O O O Si O O O O O O O Si O O Si O O O O O O Hf Hf Hf O O O Hf O O O O O Hf O O O Hf Hf Hf O O O Hf O O O O O Hf O O O O O O O Hf O O O O Hf O Hf O O Hf Hf O O O Hf O O O O O Hf O Hf Hf Hf Hf O Hf O O O Hf O Hf B O B B O B O B O O O O B B O B O O B O B B O O B O O O O O", "tags": "101000101101001011110110100000111000111111111010111100001000001000010111221122212111221111121222212112122121221211111212211122222221111211122221111111111111111111111111111111", "positions_angstrom": [[8.439, 8.919, 10.161], [10.096, 2.97, 6.266], [0.403, 0.367, 11.206], [10.276, 7.886, 8.39], [8.275, 9.634, 7.746], [0.673, 5.413, 7.508], [6.796, 3.284, 10.691], [6.567, 9.819, 5.601], [1.057, 6.409, 9.978], [1.555, 0.905, 12.189], [7.968, 6.648, 6.615], [5.474, 7.457, 12.011], [10.433, 0.871, 7.811], [6.603, 4.826, 8.607], [6.957, 6.814, 12.266], [10.237, 1.318, 6.256], [4.417, 4.004, 13.339], [8.96, 3.626, 11.422], [5.953, 0.173, 12.48], [1.755, 5.081, 10.506], [8.426, 7.992, 5.76], [3.417, 2.899, 11.23], [3.906, 4.33, 11.863], [3.906, 7.888, 8.165], [2.637, 5.35, 11.835], [9.047, 0.356, 5.632], [1.273, 0.52, 8.642], [5.052, 3.951, 6.786], [8.095, 9.594, 6.133], [8.754, 8.41, 8.698], [4.932, 5.02, 10.818], [4.425, 8.517, 11.325], [3.056, 2.883, 9.658], [2.573, 0.771, 6.102], [4.541, 2.48, 7.237], [5.128, 10.182, 6.267], [3.127, 8.715, 12.322], [1.885, 0.918, 13.775], [8.482, 9.343, 11.71], [0.754, 7.262, 16.542], [6.4, 4.783, 10.202], [2.095, 9.814, 14.248], [4.665, 2.488, 13.901], [2.67, 4.431, 9.307], [0.741, 3.891, 10.811], [2.347, 10.496, 7.538], [5.443, 1.652, 12.739], [4.578, 6.407, 8.017], [9.94, 3.159, 10.232], [10.026, 1.55, 10.504], [7.311, 5.931, 10.934], [5.132, 9.973, 11.286], [7.896, 7.128, 8.184], [5.435, 1.147, 6.948], [3.135, 2.264, 6.441], [9.962, 4.317, 7.229], [7.525, 10.6, 12.078], [4.354, 2.448, 8.843], [2.32, 7.533, 7.927], [6.473, 6.124, 6.258], [8.878, 5.3, 6.505], [1.109, 0.936, 5.421], [4.048, 8.239, 9.769], [0.96, 6.769, 8.402], [9.624, 3.639, 8.675], [4.681, 8.892, 7.152], [5.628, 5.337, 7.409], [1.855, 1.909, 9.243], [3.78, 10.468, 5.342], [9.98, 9.84, 12.052], [3.217, 1.743, 14.109], [1.038, 10.068, 9.92], [6.481, 5.957, 22.339], [7.736, 2.455, 23.92], [5.856, 1.625, 16.93], [6.32, 2.418, 20.116], [9.204, 5.959, 22.525], [6.482, 2.455, 22.338], [6.444, 0.706, 24.295], [3.939, 8.144, 18.795], [6.442, 7.712, 24.294], [10.756, 0.722, 20.55], [10.013, 10.363, 15.776], [3.078, 8.465, 16.822], [1.189, 4.207, 24.286], [10.32, 7.707, 22.813], [6.381, 5.375, 16.538], [10.433, 7.708, 20.699], [10.531, 4.228, 20.69], [1.037, 9.312, 16.589], [9.043, 1.184, 19.066], [7.738, 9.454, 23.92], [1.913, 5.601, 17.984], [3.956, 2.458, 22.534], [6.485, 9.452, 22.337], [10.319, 4.207, 22.812], [1.19, 0.706, 24.287], [5.132, 7.836, 20.68], [9.206, 9.456, 22.526], [5.504, 0.671, 20.686], [7.251, 5.038, 18.734], [5.068, 7.71, 22.824], [10.453, 2.428, 18.544], [8.886, 7.705, 24.343], [3.631, 4.207, 24.346], [7.576, 7.452, 20.146], [6.443, 4.209, 24.295], [5.311, 3.069, 18.374], [8.884, 4.207, 24.339], [2.481, 9.456, 23.92], [2.656, 2.32, 18.515], [1.189, 7.707, 24.287], [5.669, 9.001, 18.448], [6.977, 8.334, 15.146], [6.14, 5.998, 20.152], [0.61, 1.562, 14.534], [1.149, 2.65, 20.056], [1.232, 5.951, 22.33], [8.302, 7.758, 17.198], [2.482, 5.955, 23.919], [7.738, 5.957, 23.92], [2.362, 7.509, 20.026], [8.466, 9.758, 19.646], [5.412, 4.184, 20.729], [10.319, 0.708, 22.814], [3.954, 9.46, 22.534], [3.63, 0.708, 24.349], [3.955, 5.959, 22.533], [1.229, 2.455, 22.332], [8.885, 0.706, 24.342], [5.07, 0.708, 22.826], [7.066, 1.122, 18.487], [9.166, 7.897, 19.111], [1.355, 9.349, 20.228], [6.51, 9.432, 20.152], [5.071, 4.21, 22.823], [8.027, 8.016, 12.496], [3.649, 4.264, 18.386], [2.51, 4.288, 20.127], [1.231, 9.452, 22.332], [9.202, 2.456, 22.526], [2.483, 2.457, 23.918], [3.628, 7.707, 24.348], [1.193, 5.841, 20.132], [10.069, 1.155, 15.34], [10.332, 6.287, 18.524], [7.641, 4.599, 13.851], [2.862, 8.777, 13.662], [4.086, 0.941, 17.175], [7.098, 4.647, 17.454], [3.028, 9.848, 19.434], [8.465, 3.279, 15.817], [4.068, 4.717, 16.485], [4.743, 6.972, 16.138], [1.801, 0.526, 17.144], [7.272, 3.574, 13.019], [6.428, 9.65, 14.979], [2.844, 1.231, 17.64], [8.258, 2.398, 20.282], [3.662, 7.73, 15.818], [7.191, 5.869, 13.576], [7.743, 3.455, 16.997], [5.036, 5.642, 16.367], [4.575, 6.07, 18.862], [0.853, 6.363, 17.541], [7.596, 8.026, 16.219], [6.649, 10.54, 15.911], [9.093, 2.071, 15.709], [7.672, 3.425, 11.734], [8.444, 4.313, 14.918], [3.307, 7.802, 14.493], [10.77, 9.194, 18.463], [5.55, 2.58, 15.211], [5.716, 9.782, 13.824]]}, "run_times": ["melt and quench of 2 cells with the learned potential PET-MAD, 64 runs (174 atoms): 2,327 to 4,877 s each on 4 vCPUs (AMD EPYC, Intel Xeon).", "r²SCAN relaxation, 128 runs (174 atoms): 106 to 581 s each on 16 vCPUs (AMD EPYC, Intel Xeon).", "HSE06 single point, 4 runs (174 atoms): 406 to 969 s each on 16 vCPUs (AMD EPYC, Intel Xeon)."]}